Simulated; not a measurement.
{"formula": "TiCrAs", "space_group": "P-62m", "property": "Raman spectrum", "method": {"name": "harmonic modes at Γ, from force constants by displacements in r²SCAN", "program": "The DFT code, with our own scripts for the modes and their symmetries", "known_error": "In our tests on 8 metals, half of 23 measured Raman lines were met within 2.1%, but three were 13 to 15% off."}, "notes": ["Only a few kinds of bond are examined in naming a mode's motion, so it may also stretch others.", "The lines' areas aren't calculated.", "Scattering by magnons is left out.", "The k-points can move a metal's low modes far: in our tests a denser mesh raised one by half in one metal, and made a large imaginary one real in another.", "The remaining notes are on the crystal's structure and ground state.", "r²SCAN puts the magnetic metals Cr, Fe and Co too low in energy beside many of their compounds, so one that has been made can seem unstable, most of all where that element is among its competing phases.", "r²SCAN can give a metal moments that are too large, or that the real one lacks, and can choose the wrong order.", "r²SCAN's large moments on Cr made several metals' volumes over 5% too large in our tests."], "caution": "Some of these results are doubtful; see the notes after them.", "structure": {"cell": {"a": 6.491, "c": 3.683}, "sites": [["Ti", "3f", 0.415, 0, 0], ["Cr", "3g", 0.7517, 0, 0.5], ["As", "1a", 0, 0, 0], ["As", "2d", "1/3", "2/3", 0.5]], "relaxed_in": "r²SCAN", "starting_structure": "a calculated one from the Materials Project"}, "values": {"lines_allowed_by_symmetry": 10, "strongest_line_cm-1": null, "strongest_line_percent_of_area": null, "strongest_line_efficiency_1e-9_per_cm_per_sr": null, "total_efficiency_1e-9_per_cm_per_sr": null, "lines": [{"frequency_cm-1": 141, "symmetry": "E′", "kinetic_energy_and_motion": "As 65%, Cr 25%"}, {"frequency_cm-1": 163, "symmetry": "E′", "kinetic_energy_and_motion": "As 50%, Ti 39%"}, {"frequency_cm-1": 191, "symmetry": "E″", "kinetic_energy_and_motion": "Cr 77%, Ti 23%"}, {"frequency_cm-1": 212, "symmetry": "E″", "kinetic_energy_and_motion": "Ti 77%, Cr 23%"}, {"frequency_cm-1": 215, "symmetry": "A1′", "kinetic_energy_and_motion": "Ti 100%"}, {"frequency_cm-1": 218, "symmetry": "E′", "kinetic_energy_and_motion": "Ti 65%, Cr 27%"}, {"frequency_cm-1": 244, "symmetry": "E′", "kinetic_energy_and_motion": "Ti 51%, As 48%"}, {"frequency_cm-1": 282, "symmetry": "A1′", "kinetic_energy_and_motion": "Cr 100%; stretches Cr–As"}, {"frequency_cm-1": 285, "symmetry": "E′", "kinetic_energy_and_motion": "As 54%, Cr 39%; stretches Cr–As"}, {"frequency_cm-1": 316, "symmetry": "E′", "kinetic_energy_and_motion": "Cr 67%, As 32%; stretches Cr–As"}], "optical_modes_by_where_symmetry_allows_them": {"Raman": "2A1′ + 2E″", "infrared": "3A2″", "Raman and infrared": "6E′", "neither Raman nor infrared": "A1″ + 2A2′"}}, "ground_state": {"method": "r²SCAN", "program": "dft", "energy_above_hull_meV_per_atom": 82, "magnetic_order": "ferrimagnetic"}, "notes_on_the_results": {"notes": ["In r²SCAN the crystal has no gap, so any laser would be in resonance.", "A separate calculation of its harmonic spectrum, by frozen waves, found no imaginary mode at its own wavevectors."]}, "run_times": {"this_property": ["r²SCAN finite-difference Γ-point phonons with their ground state (9 atoms, 896 k-points, spin-polarised): 12 min on 16 vCPUs (AMD EPYC)."]}}